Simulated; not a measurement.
{"formula": "RbPt2S3", "space_group": "R-3m", "property": "point defect", "of": {"defect": "interstitial H"}, "method": {"name": "DD-RSH-CAM supercell at one k-point, with the atoms held where r²SCAN left them after a search in PBEsol, and corrected for its size", "program": "VASP 6.6.1, with our DFT code for the band gap and the permittivities, and pydefect 0.10.1 for the correction", "known_error": "Hydrogen's levels were 0.13 eV from measured ones on average in eight semiconductors."}, "notes": ["Charges from +1 to −1 were calculated, in a supercell of 48 atoms whose images lie 10.6 Å apart. There, at one mean-value k-point, away from Γ, VASP relaxed twelve defect structures with PBEsol, and then, with r²SCAN, the best at each charge that the defect held. A relaxation stops, often at its first step in the second functional, once it is predicted to gain under 4 meV more in the first or 8 meV in the second, and that gain is counted. One that runs out of steps may have up to 50 meV left. The size correction (after Kumagai and Oba) uses a static permittivity of 5.3 to 12.5 by axis.", "Only its likeliest places were calculated, so a lower one may have been missed. Only the nearest neighbours are listed, so longer bonds may be left out.", "The remaining notes are on the crystal's structure and ground state.", "The gap in r²SCAN is typically 20 to 30% too narrow, by our tests.", "With spin–orbit coupling a gap in r²SCAN is usually too narrow, so it needn't be nearer the real one than the gap without."], "structure": {"cell": {"a": 7.096, "c": 20.192}, "sites": [["Rb", "6c", 0, 0, 0.194], ["Pt", "3a", 0, 0, 0], ["Pt", "9e", 0.5, 0, 0], ["S", "18h", 0.1628, 0.8372, 0.6086]], "relaxed_in": "r²SCAN", "starting_structure": "a calculated one from the Materials Cloud three-dimensional crystals database, as copied in the data set Massive Atomic Diversity"}, "values": {"host_band_gap_eV": 2.59, "stable_charges": [1, 0, -1], "transition_levels": [{"charges": "+1/0", "above_valence_band_eV": 0.8, "below_conduction_band_eV": 1.79}, {"charges": "0/-1", "above_valence_band_eV": 1.95, "below_conduction_band_eV": 0.64}]}, "ground_state": {"method": "r²SCAN", "program": "our DFT code", "energy_above_hull_meV_per_atom": 0, "magnetic_order": "none"}, "notes_on_the_results": {"notes": ["VASP then ran DD-RSH-CAM on three of the defect's structures and on the perfect cell, with the atoms held. Those are the states that were stable in r²SCAN or might become so, and the hybrid hasn't tested any other charge. The valence-band top is the perfect cell's highest level, moved by r²SCAN's step from its k-point to the true top, and the gap of 2.6 eV is DD-RSH-CAM's by our DFT code. These values leave out spin–orbit coupling, which narrows the ground state's gap by 0.10 eV. DD-RSH-CAM's share of exact exchange falls from 100% at short range to 14% at long range, which is the inverse of the crystal's electronic permittivity, and is half way between at 0.4 Å. Where a band edge is made of d levels whose shell isn't full, DD-RSH-CAM's gap can be far too wide: by 1 to 3 eV in the monoxides from MnO to NiO (Liu et al., 2020, J. Phys.: Condens. Matter 32, 015502). In our tests it is 0.7 eV too wide in TiO₂, whose shell is empty, and in LiCoO₂, whose cobalt has no moment, it is 6.5 eV where HSE06 gives 4.2.", "As the Fermi level rises through the gap, the defect's charge goes from +1 to 0, then −1. (+1/0) lies 0.80 eV above the valence-band top and 1.79 eV below the conduction-band bottom. (0/−1) lies 1.95 eV above the valence-band top and 0.64 eV below the conduction-band bottom.", "Counting from the valence-band top, the study from r²SCAN's energies, in HSE06's gap of 2.2 eV, has (+1/0) at 1.13 eV; (0/−1) at 1.69 eV. That puts (+1/0) 1.04 eV and (0/−1) 0.48 eV below HSE06's conduction-band bottom.", "At a charge of +1, it has 2 Pt at 1.77 Å. At a charge of 0, with one unpaired electron and 85% of the atoms' spin on one Pt and one S, it has 1 S at 1.36 Å. At a charge of −1, it has 1 S at 1.37 Å."]}, "run_times": {"this_property": ["Our DFT code, r²SCAN DFPT permittivity and Born charges with their ground state (12 atoms, 108 k-points, further k-points of its own for the field's response): 25 s on 16 vCPUs (AMD EPYC).", "Our DFT code, RPA@r²SCAN dielectric matrix at one q-point with its ground state (12 atoms, 4 k-points, 1,225 empty bands, 150 eV screening cutoff): 20 s on 16 vCPUs (AMD EPYC).", "Our DFT code, DD-RSH-CAM single point (12 atoms, 4×4×4 k-mesh): 82 s on 16 vCPUs (Intel Xeon).", "Our DFT code, DD-RSH-CAM's screened stand-in single point with band energies (12 atoms, 4×4×4 k-mesh, bands at 1 k-point): 1.7 min on 16 vCPUs (Intel Xeon).", "Our DFT code, r²SCAN single point (12 atoms, 50 k-points): 7 s on 4 vCPUs (AMD EPYC).", "Our DFT code, HSE06 single point with band energies (12 atoms, 4×4×4 k-mesh, bands at 1 k-point): 53 s on 16 vCPUs (AMD EPYC).", "Our DFT code, r²SCAN single point with band energies (12 atoms, 4×4×4 k-mesh, bands at 4 k-points): 9 s on 4 vCPUs (AMD EPYC).", "Our DFT code, r²SCAN DFPT Γ-point phonons, permittivity and Born charges with their ground state (12 atoms, 108 k-points, further k-points of its own for the field's response): 54 s on 16 vCPUs (AMD EPYC).", "pydefect, finite-size charge corrections, 14 runs: 2 to 3 s each on 4 vCPUs (AMD EPYC), summing to 30 s.", "Its runs, timed or not, include those on the perfect crystal, and the semilocal search for the defect's structures."]}}